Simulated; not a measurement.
{"material": "amorphous SiO₂/largely crystalline HfO₂ with an oxide layer of 75% Ti and 25% Hg", "family": "dipole layers between amorphous silica and largely crystalline hafnia", "design": {"dopant": "Ti", "codopant": "Hg", "share": 25}, "added_cations_1e14_per_cm2": {"Hg": 1.81, "Ti": 5.44}, "method": "Learned potentials made this structure. NEP89 quenched the two films, and PET-MAD relaxed them, and then, with every mass set to 25 u, melted the middle of the stack at 5000 K, held it at 3200 K for 4.5 ps, cooled it to 1400 K in 9 ps and then to 100 K, and relaxed it. r²SCAN at 500 eV (PAW, Γ point, dipole correction) then relaxed it for up to 12 steps, towards 0.12 eV/Å. Atoms tagged 0 stayed where the potentials put them, and those tagged 2 moved as one body. The undoped stacks' and crystalline oxides' values were calculated beforehand in the DFT code, with the same PAW files. A threshold shift is the vacuum step of a blank, which is the same stack with a layer of HfO₂, less this stack's.", "check_against_measurements": "This method missed its check: for six elements, differences between mean shifts were 0.32 V off, where 0.25 was allowed and predicting no change gives 0.44. That supports a large change's direction, and not its size. The other quantities are unchecked. No measured shift was compared for Hg. Measured with Ti alone, in other stacks: about +0.25 V for 1 nm of its oxide (Maeng et al., Applied Physics Letters 96, 082905, 2010).", "limits": "There is no silicon channel, gate metal or fixed charge, and the layer was put at the interface by hand. The potentials have no explicit long-range electrostatics. PET-MAD's energies favour large dipoles more than r²SCAN's do, so it probably exaggerates differences between layers. The slab's free faces can set its gap. The melt's height is fixed by an assumed volume for each oxide, which the added thickness mostly repeats.", "note": "This is one small glass. Its step scatters from glass to glass by 0.6 to 1.2 V, depending on the layer, so only the mean of many is a prediction. A state's shares are as the DFT code divides it among the atoms, and another division would give other shares.", "zero_of_the_shifts": "The blank only adds HfO₂ to HfO₂, which should shift nothing, yet its vacuum step lies 0.26 ± 0.05 V from that of the stack with no layer, for an unknown cause. So the zero of these shifts is unsure by about that much, and those from the blank were mostly more negative than the measured ones.", "threshold_shift_of_all_cells_V": {"mean": -0.39, "standard_error": 0.068, "cells": 112, "mean_from_the_stack_with_no_layer": -0.12}, "r2SCAN": {"vacuum_step_hafnia_less_silica_eV": -0.27, "slab_gap_eV": 2.679, "highest_filled_state_shares": {"Si": 0.0, "O": 0.94, "Hf": 0.05, "Ti": 0.0, "Hg": 0.01}, "lowest_empty_state_shares": {"Si": 0.0, "O": 0.27, "Hf": 0.04, "Ti": 0.54, "Hg": 0.15}, "threshold_shift_V": -0.89, "largest_force_left_eV_per_angstrom": 0.106, "dopants": {"Hg": {"effective_coordination_number": 4.51, "oxygen_bond_angstrom": 2.303, "share_of_its_oxygens_on_Si": 0.1, "share_of_its_oxygens_on_Hf": 1.0}, "Ti": {"effective_coordination_number": 4.29, "oxygen_bond_angstrom": 1.867, "share_of_its_oxygens_on_Si": 0.26, "share_of_its_oxygens_on_Hf": 0.65}}, "Si_O_Si_bridges": 43, "oxygens_on_one_Si": 10, "O_O_bonds": 0}, "structure_from_the_learned_potentials": {"cell_angstrom": [10.5, 10.5, 29.0], "elements": "Si Si O O Si O Si O Si Si O O O O O O Si O O Si O O Si O O O O O Si O O O O Si O O Si Si O O Si O Si Si O O Si Si O O O O O O Si O O O O O O O Si O O Si O Si Si O O Si O O O O O O Hf O Hf O O O Hf O O O O O O O Hf O O Hf O O O Hf O Hf Hf Hf Hf O Hf O Hf Hf O Hf O O O O O Hf O O Hf Hf O O Hf Hf O O O O O O O O O Hf Hf O O O Hf O Hf Hf O O Ti O O Ti O O O Hg Hg O O Ti Ti O Ti Ti O O O O", "tags": "0101000011100001110111100100111111100110000111000101011000111001111011102221111221112111112212221111212212212112212121122121211112111222112111121111111111111111111111", "positions_angstrom": [[4.026, 0.804, 6.034], [7.81, 3.247, 12.03], [7.85, 9.579, 5.188], [7.562, 6.384, 10.177], [6.425, 9.243, 5.945], [7.815, 1.216, 8.401], [9.622, 6.257, 5.863], [5.628, 2.714, 8.681], [2.088, 7.93, 13.17], [2.382, 2.716, 10.503], [10.129, 5.718, 11.69], [0.784, 2.546, 5.343], [5.471, 4.987, 5.394], [0.204, 5.222, 5.162], [9.85, 6.064, 7.481], [5.638, 7.789, 9.212], [6.717, 1.828, 9.46], [2.116, 10.158, 9.678], [6.724, 6.075, 7.455], [6.42, 6.392, 8.996], [10.059, 4.353, 9.411], [3.73, 3.548, 10.236], [10.341, 4.27, 11.009], [9.876, 7.841, 5.516], [8.093, 5.905, 5.353], [3.013, 7.402, 14.391], [2.8, 4.302, 5.282], [1.184, 4.244, 7.355], [6.914, 6.212, 11.685], [6.035, 0.579, 10.213], [1.411, 6.034, 9.376], [2.046, 2.074, 9.062], [7.292, 2.394, 13.271], [4.666, 3.958, 8.98], [5.437, 5.232, 9.558], [3.598, 0.368, 7.567], [8.024, 10.09, 8.311], [1.654, 7.339, 10.269], [0.542, 7.662, 13.638], [4.524, 2.376, 5.878], [1.084, 0.961, 5.646], [5.212, 10.276, 5.561], [9.383, 9.387, 5.757], [9.718, 9.379, 10.827], [9.412, 3.245, 11.856], [2.44, 1.449, 11.608], [1.238, 4.073, 5.743], [2.177, 0.593, 8.356], [4.113, 4.438, 7.535], [4.838, 1.133, 12.568], [6.049, 7.687, 5.547], [2.962, 7.832, 9.471], [2.629, 0.649, 5.165], [8.498, 9.528, 9.77], [7.721, 8.799, 13.041], [6.734, 9.429, 7.547], [9.28, 9.691, 7.363], [1.032, 0.646, 7.234], [7.303, 2.805, 10.574], [1.353, 3.725, 11.18], [0.289, 8.209, 10.395], [10.432, 10.447, 5.064], [4.257, 4.004, 5.977], [9.11, 9.127, 12.295], [7.279, 4.771, 12.309], [1.727, 10.498, 11.246], [0.12, 0.212, 11.068], [0.467, 5.274, 8.375], [5.446, 0.023, 11.618], [7.752, 7.136, 12.793], [2.042, 9.502, 12.523], [6.55, 6.152, 5.86], [5.448, 9.879, 23.124], [7.914, 8.46, 21.781], [2.899, 10.003, 23.237], [5.746, 9.341, 16.941], [0.193, 8.651, 18.262], [0.064, 8.209, 21.152], [9.697, 6.262, 13.532], [10.422, 10.03, 23.28], [9.75, 1.456, 22.927], [8.945, 6.164, 15.553], [1.583, 6.649, 19.558], [9.162, 2.718, 19.159], [9.517, 4.793, 22.794], [3.742, 1.504, 17.432], [1.278, 2.943, 19.5], [3.952, 9.782, 18.839], [9.046, 10.198, 19.918], [0.181, 1.325, 21.239], [3.01, 6.66, 23.165], [7.938, 4.608, 21.61], [3.92, 10.126, 16.693], [0.514, 3.119, 23.074], [8.383, 6.486, 23.255], [6.67, 10.064, 21.554], [8.748, 4.448, 17.451], [0.818, 4.059, 17.384], [3.733, 3.016, 19.402], [7.963, 6.328, 17.398], [5.478, 1.404, 21.318], [2.138, 8.436, 18.897], [4.153, 8.342, 22.675], [1.843, 3.115, 21.548], [2.972, 6.559, 16.373], [2.666, 8.369, 21.261], [1.555, 10.066, 21.631], [1.589, 1.563, 14.488], [4.205, 1.156, 22.928], [10.314, 0.994, 19.091], [0.158, 4.808, 21.12], [9.575, 8.135, 22.832], [0.323, 6.546, 23.136], [5.381, 5.124, 21.118], [2.744, 4.907, 21.32], [1.078, 6.335, 16.33], [5.731, 1.846, 23.936], [4.888, 1.277, 19.257], [6.792, 1.171, 15.901], [8.601, 3.066, 23.636], [6.879, 6.434, 21.737], [10.246, 4.408, 19.091], [7.989, 0.976, 22.206], [1.068, 1.372, 17.336], [4.273, 5.043, 22.829], [5.592, 8.277, 18.824], [9.799, 10.244, 15.407], [1.465, 10.243, 19.667], [3.261, 4.602, 17.106], [3.429, 3.12, 22.998], [3.835, 7.248, 18.258], [9.406, 6.273, 18.904], [6.325, 10.168, 19.564], [5.502, 6.872, 23.111], [2.683, 1.251, 21.406], [1.637, 6.57, 21.567], [7.861, 2.569, 17.341], [5.284, 8.308, 20.979], [5.961, 4.399, 23.616], [6.319, 2.372, 18.539], [7.784, 9.947, 16.315], [2.509, 8.686, 16.796], [9.144, 8.306, 19.487], [6.79, 2.913, 22.696], [7.666, 8.928, 14.613], [3.812, 10.478, 14.766], [2.541, 3.015, 17.939], [0.164, 4.73, 14.246], [6.031, 6.366, 17.512], [10.202, 4.601, 15.975], [2.361, 7.088, 11.756], [4.312, 9.456, 11.182], [7.207, 7.2, 19.713], [0.18, 8.364, 16.008], [4.885, 4.988, 18.937], [5.406, 6.744, 11.771], [9.602, 2.774, 15.73], [0.253, 1.323, 15.685], [3.371, 1.397, 13.801], [6.564, 9.597, 12.323], [6.184, 2.512, 14.764], [4.427, 7.798, 10.541], [6.784, 3.707, 15.862], [4.334, 2.697, 14.591], [8.144, 8.379, 17.584], [8.826, 0.775, 17.521]]}, "structure_after_r2SCAN": {"cell_angstrom": [10.5, 10.5, 29.0], "elements": "Si Si O O Si O Si O Si Si O O O O O O Si O O Si O O Si O O O O O Si O O O O Si O O Si Si O O Si O Si Si O O Si Si O O O O O O Si O O O O O O O Si O O Si O Si Si O O Si O O O O O O Hf O Hf O O O Hf O O O O O O O Hf O O Hf O O O Hf O Hf Hf Hf Hf O Hf O Hf Hf O Hf O O O O O Hf O O Hf Hf O O Hf Hf O O O O O O O O O Hf Hf O O O Hf O Hf Hf O O Ti O O Ti O O O Hg Hg O O Ti Ti O Ti Ti O O O O", "tags": "0101000011100001110111100100111111100110000111000101011000111001111011102221111221112111112212221111212212212112212121122121211112111222112111121111111111111111111111", "positions_angstrom": [[4.026, 0.804, 6.034], [7.814, 3.306, 11.993], [7.85, 9.579, 5.188], [7.553, 6.438, 10.211], [6.425, 9.243, 5.945], [7.815, 1.216, 8.401], [9.622, 6.257, 5.863], [5.628, 2.714, 8.681], [2.273, 8.107, 13.051], [2.344, 2.808, 10.44], [10.109, 5.879, 11.589], [0.784, 2.546, 5.343], [5.471, 4.987, 5.394], [0.204, 5.222, 5.162], [9.85, 6.064, 7.481], [5.647, 7.791, 9.163], [6.725, 1.828, 9.44], [2.101, 10.216, 9.706], [6.724, 6.075, 7.455], [6.443, 6.4, 8.999], [10.035, 4.389, 9.398], [3.712, 3.609, 10.203], [10.334, 4.4, 10.994], [9.876, 7.841, 5.516], [8.093, 5.905, 5.353], [3.268, 7.658, 14.231], [2.8, 4.302, 5.282], [1.184, 4.244, 7.355], [6.843, 6.25, 11.699], [6.06, 0.528, 10.105], [1.439, 6.06, 9.334], [2.042, 2.105, 9.019], [7.369, 2.418, 13.234], [4.686, 3.97, 8.971], [5.49, 5.217, 9.548], [3.598, 0.368, 7.567], [8.024, 10.09, 8.311], [1.701, 7.422, 10.136], [0.749, 7.871, 13.526], [4.524, 2.376, 5.878], [1.084, 0.961, 5.646], [5.212, 10.276, 5.561], [9.383, 9.387, 5.757], [9.736, 9.358, 10.79], [9.414, 3.403, 11.866], [2.368, 1.584, 11.562], [1.238, 4.073, 5.743], [2.177, 0.593, 8.356], [4.113, 4.438, 7.535], [4.835, 1.306, 12.3], [6.049, 7.687, 5.547], [2.975, 7.914, 9.295], [2.629, 0.649, 5.165], [8.499, 9.536, 9.77], [7.708, 8.846, 13.024], [6.734, 9.429, 7.547], [9.28, 9.691, 7.363], [1.032, 0.646, 7.234], [7.35, 2.768, 10.558], [1.351, 3.857, 11.114], [0.327, 8.264, 10.27], [10.432, 10.447, 5.064], [4.257, 4.004, 5.977], [9.136, 8.91, 12.228], [7.144, 4.774, 12.254], [1.701, 10.62, 11.248], [0.075, 0.213, 11.122], [0.467, 5.274, 8.375], [5.471, 0.078, 11.54], [7.605, 7.177, 12.858], [2.17, 9.671, 12.474], [6.55, 6.152, 5.86], [5.69, 10.389, 22.965], [8.156, 8.97, 21.622], [3.14, 10.512, 23.078], [5.962, 9.762, 16.79], [0.414, 9.201, 18.1], [0.3, 8.705, 20.994], [9.797, 6.607, 13.397], [10.663, 10.54, 23.121], [9.992, 1.966, 22.768], [9.15, 6.567, 15.393], [1.797, 7.151, 19.391], [9.442, 3.167, 18.965], [9.758, 5.303, 22.636], [3.987, 1.98, 17.271], [1.557, 3.47, 19.339], [4.181, 10.261, 18.674], [9.26, 10.674, 19.775], [0.417, 1.837, 21.073], [3.251, 7.17, 23.006], [8.18, 5.118, 21.452], [4.156, 10.578, 16.567], [0.755, 3.629, 22.915], [8.624, 6.996, 23.096], [6.911, 10.574, 21.395], [8.986, 4.903, 17.306], [1.065, 4.504, 17.213], [4.009, 3.524, 19.23], [8.195, 6.785, 17.234], [5.719, 1.914, 21.16], [2.361, 8.925, 18.736], [4.395, 8.852, 22.517], [2.084, 3.625, 21.389], [3.205, 6.985, 16.25], [2.907, 8.879, 21.102], [1.796, 10.576, 21.472], [1.768, 1.899, 14.367], [4.446, 1.666, 22.769], [10.544, 1.416, 18.927], [0.396, 5.31, 20.955], [9.817, 8.645, 22.673], [0.564, 7.055, 22.977], [5.628, 5.62, 20.968], [2.985, 5.417, 21.162], [1.303, 6.802, 16.198], [5.972, 2.356, 23.777], [5.143, 1.772, 19.105], [6.944, 1.571, 15.858], [8.842, 3.575, 23.477], [7.121, 6.944, 21.579], [10.495, 4.89, 18.934], [8.23, 1.486, 22.047], [1.285, 1.8, 17.175], [4.514, 5.553, 22.671], [5.825, 8.748, 18.678], [9.963, 10.621, 15.211], [1.712, 10.741, 19.516], [3.508, 5.062, 16.932], [3.671, 3.63, 22.84], [4.071, 7.713, 18.13], [9.656, 6.754, 18.714], [6.548, 10.661, 19.398], [5.743, 7.382, 22.953], [2.925, 1.761, 21.248], [1.878, 7.08, 21.408], [8.125, 3.007, 17.197], [5.524, 8.811, 20.822], [6.203, 4.908, 23.457], [6.586, 2.856, 18.404], [8.002, 10.356, 16.16], [2.742, 9.139, 16.635], [9.388, 8.776, 19.333], [7.032, 3.423, 22.538], [7.828, 9.133, 14.567], [4.028, 10.815, 14.616], [2.793, 3.498, 17.783], [0.337, 5.118, 14.095], [6.269, 6.805, 17.368], [10.43, 5.028, 15.839], [2.464, 7.249, 11.617], [4.375, 9.451, 11.176], [7.456, 7.681, 19.567], [0.426, 8.805, 15.823], [5.161, 5.483, 18.799], [5.329, 6.766, 11.705], [9.818, 3.188, 15.608], [0.428, 1.707, 15.562], [3.533, 1.7, 13.653], [6.632, 9.755, 12.315], [6.341, 2.872, 14.708], [4.405, 7.831, 10.457], [7.034, 4.121, 15.689], [4.512, 3.025, 14.371], [8.36, 8.838, 17.447], [9.069, 1.192, 17.34]]}, "run_times": ["melt and quench of 2 cells with the learned potential PET-MAD, 64 runs (166 atoms): 3,304 to 5,383 s each on 4 vCPUs (AMD EPYC, Intel Xeon).", "r²SCAN relaxation, 123 runs (166 atoms): 114 to 1,283 s each on 16 vCPUs (AMD EPYC, Intel Xeon).", "HSE06 single point, 4 runs (166 atoms): 434 to 530 s each on 16 vCPUs (AMD EPYC)."]}